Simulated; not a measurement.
{"formula": "Mn3GeCl8", "space_group": "R-3m", "property": "magnetic ground state among collinear orders", "method": {"name": "r²SCAN+U+rVV10 (U = 1.7 eV on Mn)", "program": "dft", "known_error": "On oxides and halides with a U in our tests, it told rightly whether a magnet has a net moment or is an antiferromagnet in 158 of 184, missed measured ordered moments by 0.3 μB on average, and gave an order to 10 of 11 that really have none. Its competing phases and elements may have used any of our builds. Put on one zero, their energies agreed within 0.13 meV per atom in nine of ten, but about one magnetic run in fifty ended in another state."}, "notes": ["The moments are spins alone, and a site's is that within a sphere whose radius is about 0.4 of its atom's shortest bond.", "A label such as Cl1 counts that element's sites, in the structure's order.", "In our tests on five chlorides and bromides, the gap in r²SCAN with a U was up to 1.5 eV too narrow."], "caution": "Some of these results are doubtful; see the notes after them.", "values": {"magnetic_order": "antiferromagnetic", "kind_of_order_is_decided_in_this_method": true, "net_moment_μB_per_formula_unit": 0.0, "site_moments_μB": {"Mn": [4.5, -4.5], "Cl1": [0.07, -0.07], "Cl2": [0.05, -0.05]}, "list_of_orders": [{"order": "the ground state's order (spins opposed in none of the Mn–Mn pairs at 3.75 Å, all at 6.20 Å and none at 6.49 Å)", "energy_meV_per_magnetic_atom": -0.5}, {"order": "parallel spins", "energy_meV_per_magnetic_atom": 0}, {"order": "spins opposed in 1/3 of the Mn–Mn pairs at 3.75 Å, 1/3 at 6.20 Å and 2/3 at 6.49 Å", "energy_meV_per_magnetic_atom": 0.4}, {"order": "spins opposed in 2/3 of the Mn–Mn pairs at 3.75 Å, 1/3 at 6.20 Å and 1/3 at 6.49 Å", "energy_meV_per_magnetic_atom": 1.3}]}, "structure": {"cell": {"a": 7.492, "c": 17.425}, "sites": [["Mn", "9d", 0.5, 0, 0.5], ["Ge", "3b", 0, 0, 0.5], ["Cl", "6c", 0, 0, 0.2461], ["Cl", "18h", 0.1603, 0.8397, 0.0859]], "relaxed_in": "r²SCAN+U+rVV10 (U = 1.7 eV on Mn)", "starting_structure": "a calculated one from the Alexandria database"}, "ground_state": {"method": "r²SCAN+U+rVV10", "program": "dft", "energy_above_hull_meV_per_atom": 26}, "notes_on_the_results": {"notes": ["By their coarse meshes of k-points, the list's energies can be several meV off.", "The crystal's relaxation began in space group C2/m with 12 atoms in the primitive cell, and ended within 0.03 Å of the higher symmetry of space group R-3m.", "Spins are parallel out to 3.75 Å, and opposed in all of the Mn–Mn pairs at 6.20 Å and in none at 6.49 Å. The spins form alternating (001) layers, 5.8 Å apart.", "This is the lowest state found from 12 collinear starts. The list's distances and energies, per Mn, are from rougher runs with fewer k-points, on the structure relaxed from parallel spins. With the two compared states relaxed and with the full k-points, this state lies 0.5 meV per Mn below parallel spins. The list leaves out further states, from +1.5 up."]}}